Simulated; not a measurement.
{"material": "Pt(111) on BeAl₂O₄(100) (olivine structure)", "family": "metal films on oxides and halides", "design": {"metal": "Pt(111)", "substrate": "BeAl2O4(100)"}, "interface": "Pt(111) on BeAl₂O₄(100) (olivine structure)", "metal_structure": "fcc", "model": "A clean film on a clean face, at 0 K. It is strained to a common cell with at least six of its atoms to a layer, and never to a smaller one or a multiple of that, even where the two lattices match, so it usually meets the face at many different sites. The work of adhesion is the work to part them, or twice the metal's surface energy if that is less. The contact angle follows from it by the Young–Dupré equation.", "method": "r²SCAN+rVV10 with PAW at 450 eV, in the DFT code. The learned potential PET-MAD searched for the face's reconstruction and the film's placing, and DFT relaxed the lowest that it found, with the ceramic's lower half held and the film's outer layers rigid. There is no dipole correction. Each material's crystal and surface energy, and an insulator's band edges, were calculated once beforehand, and aren't among this design's timed runs.", "check_against_measurements": {"summary": "The work of adhesion was compared with published wetting, mostly read at second hand (Harding 1970, Ogino 1973, Li 1992, Gladkikh 2015, and others). Nearly all is of liquid drops, whose works were divided by 0.78, the median ratio of the liquids' measured tensions to the calculated surface energies. On 46 pairs, changes were 0.73 J/m² off, against 0.84 for predicting none, but changes of substrate alone were no better than predicting none, and Fe, Co and Ni on silica came out about 1 J/m² too low. So the least change is supported only for a change of metal. A single contact angle, fitted to all pairs, does better, at 0.60. Pairs that reacted in the laboratory were left out, though some are allowed here, such as Ti on MgO. The angle was not scored, and the height and the barrier are unchecked. Three pairs that were found later, on Y₂O₃ and BaTiO₃, were missed by 0.4 to 0.6 J/m², and leave those figures nearly as they are. Only 16 of the listed crystals were compared, so the rest are unchecked, as are films of Sb, Bi and compounds.", "properties": {"work of adhesion": {"bar": "missed, with an error in a change of 0.73 J/m² where at most 0.45 was allowed, and 73% of signs right where 80% were needed", "least_change_taken_as_resolved": "0.8 J/m²"}}, "failed": {"a work of adhesion's change between two substrates": "an error in a change of 0.68 J/m², against a bar of 0.45 and 0.60 for predicting no change"}}, "work_of_adhesion_J_per_m2": 1.52, "work_to_part_J_per_m2": 1.52, "work_to_part_before_sides_relax_J_per_m2": 2.11, "work_to_part_by_PET_MAD_J_per_m2": 1.04, "given_back_as_sides_relax_J_per_m2": {"film": 0.18, "ceramic": 0.41}, "contact_angle_degrees": 106, "metal_surface_energy_J_per_m2": 2.1, "ceramic_surface_energy_mean_of_both_faces_J_per_m2": 2.44, "first_layer_above_highest_ceramic_atom_angstrom": 2.09, "first_layer_to_nearest_ceramic_atom": {"Pt–Al": {"least_angstrom": 2.39, "mean_angstrom": 2.88, "film_atoms": 11, "film_atoms_near_the_least": 6, "near_means_within_angstrom": 0.35}, "Pt–O": {"least_angstrom": 2.19, "mean_angstrom": 2.82, "film_atoms": 11, "film_atoms_near_the_least": 3, "near_means_within_angstrom": 0.35}, "Pt–Be": {"least_angstrom": 3.06, "mean_angstrom": 3.61, "film_atoms": 11, "film_atoms_near_the_least": 4, "near_means_within_angstrom": 0.35}}, "in_the_top_angstrom_of_a_cell_of_the_bare_face": "4 O, 1 Al and 1 Be", "area_angstrom2": 72.4, "film_principal_strains": [0.049, -0.0601], "angle_as_laid_between_film_shortest_in_plane_bond_and_face_shortest_repeat_degrees": 10.0, "k_mesh": [4, 3, 1], "electron_barrier_with_HSE06_edges_eV": 5.95, "ceramic_HSE06_gap_on_its_mesh_eV": 8.39, "barrier_range_over_the_middle_atoms_eV": 0.61, "barrier_definition": "The bulk's HSE06 conduction edge, lined up on the electrostatic potential at the slab's middle atoms, less the slab's r²SCAN+rVV10 Fermi level. The range is the span of those atoms' line-ups. That span is between single sites of a thin, relaxed slab, and isn't the mean's error. In 173 test designs the innermost atoms alone moved the mean by at most about 0.25 eV.", "bulk_HSE06_and_r2SCAN_edges_seconds_on_16_CPUs": 66, "crystals": ["BeAl₂O₄ is indexed in Pnma, with a = 9.386 Å, b = 5.464 Å, c = 4.415 Å, as DFT relaxed it. It started from the Crystallography Open Database's entry 9005861, which PET-MAD relaxed first."], "structure_relaxed_by_PET_MAD": {"cell_angstrom": [[-5.464, 4.415, 0.0], [-5.464, -8.831, 0.0], [0.0, 0.0, 28.22]], "elements": ["Al", "Al", "Al", "O", "O", "O", "O", "O", "O", "Be", "Be", "Be", "O", "O", "O", "O", "O", "O", "Al", "Al", "Al", "Al", "Al", "Al", "O", "O", "O", "O", "O", "O", "Be", "Be", "Be", "O", "O", "O", "O", "O", "O", "Al", "Al", "Al", "Al", "Al", "Al", "O", "O", "O", "O", "O", "O", "Be", "Be", "Be", "O", "O", "O", "O", "O", "O", "Al", "Al", "Al", "Al", "Al", "Al", "O", "O", "O", "O", "O", "O", "Be", "Be", "Be", "O", "O", "O", "O", "O", "O", "Al", "Al", "Al", "Pt", "Pt", "Pt", "Pt", "Pt", "Pt", "Pt", "Pt", "Pt", "Pt", "Pt", "Pt", "Pt", "Pt", "Pt", "Pt", "Pt", "Pt", "Pt", "Pt", "Pt", "Pt", "Pt", "Pt", "Pt", "Pt", "Pt", "Pt", "Pt", "Pt", "Pt", "Pt", "Pt", "Pt", "Pt", "Pt", "Pt", "Pt", "Pt", "Pt", "Pt", "Pt", "Pt", "Pt"], "positions_angstrom": [[-4.1, -4.686, 5.519], [-9.564, -4.686, 5.519], [-4.1, -0.27, 5.519], [-5.548, -1.085, 5.5], [-5.548, -5.501, 5.5], [-5.548, 3.33, 5.5], [-8.115, -1.085, 5.5], [-8.115, -5.5, 5.5], [-2.651, -1.085, 5.5], [-6.831, -0.331, 6.069], [-6.831, -4.747, 6.069], [-1.367, -0.331, 6.069], [-6.831, -3.246, 6.333], [-6.831, -7.661, 6.333], [-6.831, 1.17, 6.333], [-9.563, -3.266, 6.449], [-4.099, 1.15, 6.449], [-4.099, -3.266, 6.449], [-5.534, -2.237, 7.04], [-5.534, -6.652, 7.04], [-5.534, 2.179, 7.04], [-8.128, -2.237, 7.04], [-8.128, -6.652, 7.04], [-2.664, -2.237, 7.04], [-6.831, -1.093, 7.7], [-6.831, -5.509, 7.7], [-1.367, -1.093, 7.7], [-4.099, -5.653, 7.851], [-4.099, 3.178, 7.851], [-4.099, -1.238, 7.851], [-9.563, -4.114, 8.078], [-4.099, 0.302, 8.078], [-4.099, -4.114, 8.078], [-5.369, -7.742, 8.639], [-5.369, 1.089, 8.639], [-5.369, -3.327, 8.639], [-8.293, -3.327, 8.64], [-2.829, 1.089, 8.64], [-2.829, -3.327, 8.64], [-6.83, -4.392, 9.202], [-1.366, 0.024, 9.202], [-6.83, 0.024, 9.202], [-4.096, -6.598, 9.663], [-4.1, 2.244, 9.671], [-4.105, -2.177, 9.664], [-5.549, -1.117, 10.209], [-5.558, -5.542, 10.192], [-5.566, 3.294, 10.211], [-8.104, -1.126, 10.21], [-8.107, -5.528, 10.196], [-2.648, -1.129, 10.207], [-6.821, -1.903, 10.84], [-6.842, -6.32, 10.833], [-1.368, -1.913, 10.846], [-6.812, -3.459, 10.948], [-1.39, 0.957, 10.953], [-6.83, 0.945, 10.919], [-9.581, -3.275, 11.141], [-4.071, 1.149, 11.176], [-4.12, -3.27, 11.168], [-5.412, -4.453, 11.756], [-10.903, -4.411, 11.813], [-5.426, 0.011, 11.815], [-8.249, -4.409, 11.79], [-2.781, -0.027, 11.773], [-2.765, -4.428, 11.801], [-6.815, -1.097, 12.388], [-6.831, -5.488, 12.36], [-1.387, -1.065, 12.4], [-4.106, -5.409, 12.533], [-9.573, -5.387, 12.523], [-4.091, -0.972, 12.554], [-9.567, -2.518, 12.716], [-4.146, 1.944, 12.724], [-4.048, -2.493, 12.705], [-5.443, -7.652, 13.304], [-5.444, 1.198, 13.268], [-5.349, -3.207, 13.428], [-8.248, -3.251, 13.272], [-2.834, 1.281, 13.457], [-2.755, -3.258, 13.26], [-6.86, -2.306, 13.642], [-6.797, -6.641, 13.669], [-6.85, 2.124, 13.667], [-11.046, -6.548, 15.925], [-14.1, -3.206, 15.584], [-11.534, -3.854, 15.866], [-13.182, -8.541, 15.923], [-10.638, -9.408, 15.81], [-13.612, -5.842, 15.801], [-15.066, -10.607, 15.904], [-12.559, -11.286, 16.06], [-15.761, -8.013, 15.474], [-14.486, -13.328, 15.918], [-17.604, -9.964, 15.853], [-12.009, -5.201, 18.179], [-9.507, -6.025, 18.157], [-12.489, -2.406, 18.207], [-13.985, -7.151, 18.187], [-11.522, -8.028, 18.198], [-14.471, -4.306, 18.051], [-15.932, -9.057, 18.02], [-13.515, -10.008, 18.25], [-16.445, -6.348, 18.192], [-15.472, -12.026, 18.222], [-12.994, -12.884, 18.224], [-12.963, -3.923, 20.454], [-10.479, -4.726, 20.454], [-7.996, -5.528, 20.454], [-14.95, -5.93, 20.454], [-12.466, -6.733, 20.454], [-9.982, -7.535, 20.454], [-16.936, -7.937, 20.454], [-14.453, -8.74, 20.454], [-11.969, -9.542, 20.454], [-16.44, -10.747, 20.454], [-13.956, -11.549, 20.454], [-10.976, -6.331, 22.72], [-13.956, -2.718, 22.72], [-11.472, -3.521, 22.72], [-12.963, -8.338, 22.72], [-10.479, -9.141, 22.72], [-13.459, -5.528, 22.72], [-14.95, -10.345, 22.72], [-12.466, -11.148, 22.72], [-15.446, -7.535, 22.72], [-14.453, -13.155, 22.72], [-17.433, -9.542, 22.72]]}, "structure_relaxed_by_DFT": {"cell_angstrom": [[-5.464, 4.415, 0.0], [-5.464, -8.831, 0.0], [0.0, 0.0, 28.22]], "elements": ["Al", "Al", "Al", "O", "O", "O", "O", "O", "O", "Be", "Be", "Be", "O", "O", "O", "O", "O", "O", "Al", "Al", "Al", "Al", "Al", "Al", "O", "O", "O", "O", "O", "O", "Be", "Be", "Be", "O", "O", "O", "O", "O", "O", "Al", "Al", "Al", "Al", "Al", "Al", "O", "O", "O", "O", "O", "O", "Be", "Be", "Be", "O", "O", "O", "O", "O", "O", "Al", "Al", "Al", "Al", "Al", "Al", "O", "O", "O", "O", "O", "O", "Be", "Be", "Be", "O", "O", "O", "O", "O", "O", "Al", "Al", "Al", "Pt", "Pt", "Pt", "Pt", "Pt", "Pt", "Pt", "Pt", "Pt", "Pt", "Pt", "Pt", "Pt", "Pt", "Pt", "Pt", "Pt", "Pt", "Pt", "Pt", "Pt", "Pt", "Pt", "Pt", "Pt", "Pt", "Pt", "Pt", "Pt", "Pt", "Pt", "Pt", "Pt", "Pt", "Pt", "Pt", "Pt", "Pt", "Pt", "Pt", "Pt", "Pt", "Pt", "Pt"], "positions_angstrom": [[-4.1, -4.686, 5.519], [-9.564, -4.686, 5.519], [-4.1, -0.27, 5.519], [-5.548, -1.085, 5.5], [-5.548, -5.501, 5.5], [-5.548, 3.33, 5.5], [-8.115, -1.085, 5.5], [-8.115, -5.5, 5.5], [-2.651, -1.085, 5.5], [-6.831, -0.331, 6.069], [-6.831, -4.747, 6.069], [-1.367, -0.331, 6.069], [-6.831, -3.246, 6.333], [-6.831, -7.661, 6.333], [-6.831, 1.17, 6.333], [-9.563, -3.266, 6.449], [-4.099, 1.15, 6.449], [-4.099, -3.266, 6.449], [-5.534, -2.237, 7.04], [-5.534, -6.652, 7.04], [-5.534, 2.179, 7.04], [-8.128, -2.237, 7.04], [-8.128, -6.652, 7.04], [-2.664, -2.237, 7.04], [-6.831, -1.093, 7.7], [-6.831, -5.509, 7.7], [-1.367, -1.093, 7.7], [-4.099, -5.653, 7.851], [-4.099, 3.178, 7.851], [-4.099, -1.238, 7.851], [-9.563, -4.114, 8.078], [-4.099, 0.302, 8.078], [-4.099, -4.114, 8.078], [-5.369, -7.742, 8.639], [-5.369, 1.089, 8.639], [-5.369, -3.327, 8.639], [-8.293, -3.327, 8.64], [-2.829, 1.089, 8.64], [-2.829, -3.327, 8.64], [-6.83, -4.392, 9.202], [-1.366, 0.024, 9.202], [-6.83, 0.024, 9.202], [-4.1, -6.599, 9.638], [-4.104, 2.235, 9.64], [-4.101, -2.18, 9.636], [-5.55, -1.129, 10.213], [-5.556, -5.545, 10.197], [-5.568, 3.284, 10.21], [-8.111, -1.137, 10.213], [-8.112, -5.538, 10.198], [-2.65, -1.131, 10.212], [-6.825, -1.916, 10.816], [-6.839, -6.329, 10.809], [-1.377, -1.927, 10.82], [-6.823, -3.466, 10.952], [-1.382, 0.951, 10.958], [-6.834, 0.934, 10.925], [-9.594, -3.28, 11.16], [-4.084, 1.134, 11.163], [-4.105, -3.287, 11.162], [-5.409, -4.458, 11.755], [-10.909, -4.444, 11.787], [-5.428, -0.014, 11.794], [-8.258, -4.437, 11.765], [-2.784, -0.027, 11.776], [-2.768, -4.453, 11.787], [-6.826, -1.114, 12.378], [-6.828, -5.492, 12.34], [-1.389, -1.078, 12.386], [-4.108, -5.436, 12.539], [-9.582, -5.406, 12.512], [-4.093, -0.99, 12.547], [-9.572, -2.542, 12.716], [-4.141, 1.92, 12.697], [-4.058, -2.511, 12.684], [-5.464, -7.688, 13.335], [-5.443, 1.184, 13.256], [-5.36, -3.23, 13.355], [-8.268, -3.306, 13.286], [-2.821, 1.259, 13.382], [-2.755, -3.289, 13.26], [-6.863, -2.35, 13.598], [-6.825, -6.643, 13.623], [-6.854, 2.116, 13.64], [-10.892, -6.46, 15.777], [-13.947, -3.091, 15.622], [-11.35, -3.823, 15.621], [-13.109, -8.388, 15.782], [-10.507, -9.237, 15.761], [-13.499, -5.717, 15.733], [-14.955, -10.471, 15.789], [-12.438, -11.04, 15.978], [-15.76, -7.95, 15.46], [-14.254, -13.096, 15.72], [-17.494, -9.946, 15.764], [-11.884, -5.008, 17.99], [-9.391, -5.814, 17.971], [-12.412, -2.278, 18.088], [-13.915, -7.009, 18.061], [-11.434, -7.819, 18.076], [-14.382, -4.188, 18.018], [-15.887, -8.935, 17.948], [-13.437, -9.802, 18.129], [-16.351, -6.174, 18.096], [-15.388, -11.85, 18.073], [-12.904, -12.683, 18.08], [-12.88, -3.678, 20.316], [-10.396, -4.481, 20.316], [-7.912, -5.284, 20.316], [-14.866, -5.685, 20.316], [-12.383, -6.488, 20.316], [-9.899, -7.291, 20.316], [-16.853, -7.692, 20.316], [-14.37, -8.495, 20.316], [-11.886, -9.298, 20.316], [-16.357, -10.502, 20.316], [-13.873, -11.305, 20.316], [-10.893, -6.086, 22.583], [-13.873, -2.474, 22.583], [-11.389, -3.276, 22.583], [-12.88, -8.093, 22.583], [-10.396, -8.896, 22.583], [-13.376, -5.284, 22.583], [-14.866, -10.1, 22.583], [-12.383, -10.903, 22.583], [-15.363, -7.291, 22.583], [-14.37, -12.91, 22.583], [-17.35, -9.298, 22.583]]}, "notes_on_the_results": {"warnings": ["The ceramic's top, from which the height is taken, is at its highest Al, and 0.30 Å above the bare face's. Of the atoms in its outer 1 Å, 3 of 3 Al have risen by 0.28 to 0.32 Å. The rest have kept their heights within 0.1 Å."]}, "run_times": ["search of a film's placings with PET-MAD (128 atoms): 140 s on 16 vCPUs (AMD EPYC).", "r²SCAN+rVV10 relaxation of a slab, 5 runs (44 to 128 atoms): 45 to 586 s each on 16 vCPUs (AMD EPYC, Intel Xeon).", "r²SCAN+rVV10 levels of a slab (128 atoms): 170 s on 16 vCPUs (AMD EPYC)."]}